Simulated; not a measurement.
{"formula": "Pb2VO(PO4)2", "space_group": "P2_1/c", "property": "band gap", "method": {"name": "HSE06, without phonons or spin–orbit coupling, but for the values that name the coupling", "program": "dft", "known_error": "In our tests on seven magnetic oxides of Ti or V, HSE06's gap was 0.9 to 2.2 eV wider than the measured one."}, "notes": ["Excitations within a partly filled d shell can absorb light far below this gap.", "That is with the moments along c, and is only an estimate, since a magnet's band edges may be other states in the two methods.", "Coordinates of k are in the reciprocal axes of the conventional cell.", "The remaining notes are on the crystal's structure and ground state.", "r²SCAN+U can choose the wrong magnetic order, or give one to a crystal that really has none.", "A U can give moments to a compound with one d electron that really has none, as it does the metal SrVO₃, and VO₂, whose ions really pair."], "caution": "The crystal's structure or ground state is in some doubt; see the notes after the results.", "values": {"band_gap_eV": 3.9, "gap_type": "direct", "valence_top_at": "zone-boundary point k = (0, 0, 0.5)", "conduction_bottom_at": "zone-boundary point k = (0, 0, 0.5)", "least_direct_gap_eV": 3.9, "band_gap_with_spin_orbit_eV": 3.88, "sizes_of_the_largest_moments_within_atomic_spheres_μB": {"V": 0.72, "O": 0.11}}, "measured": ["Measured: ordered moment 0.68 μB (for V, at 1.5 K, by neutron diffraction, on a single crystal)."], "structure": {"cell": {"a": 9.872, "b": 9.061, "c": 8.774, "beta": 100.51}, "sites": [["Pb", "4e", 0.1396, 0.1926, 0.0205], ["Pb", "4e", 0.2158, 0.643, 0.8941], ["V", "4e", 0.437, 0.0009, 0.7425], ["P", "4e", 0.0756, 0.5468, 0.232], ["P", "4e", 0.4671, 0.2498, 0.4958], ["O", "4e", 0.0565, 0.0991, 0.3777], ["O", "4e", 0.0601, 0.1213, 0.7509], ["O", "4e", 0.0903, 0.6177, 0.3958], ["O", "4e", 0.2048, 0.5847, 0.164], ["O", "4e", 0.3703, 0.1518, 0.5731], ["O", "4e", 0.3712, 0.1493, 0.8839], ["O", "4e", 0.4008, 0.5347, 0.7239], ["O", "4e", 0.4289, 0.6617, 0.3885], ["O", "4e", 0.4384, 0.6505, 0.0807]], "relaxed_in": "r²SCAN+U (U = 1 eV on V)", "starting_structure": "a measured one from the Crystallography Open Database"}, "ground_state": {"method": "r²SCAN+U", "program": "dft", "energy_above_hull_meV_per_atom": 0, "band_gap_eV": 2.24, "band_gap_with_spin_orbit_eV": 2.22, "magnetic_order": "antiferromagnetic", "kind_of_order_is_decided_in_this_method": false}, "notes_on_the_results": {"notes": ["The gap with spin–orbit coupling is HSE06's, less the 0.02 eV that the coupling takes from the gap in r²SCAN+U on this structure.", "The remaining notes are on the crystal's structure and ground state.", "The magnetic order is undecided, since the lowest states are too close to rank with confidence.", "The gap depends on the order: in r²SCAN+U and on the same k-points, another state, with a net moment of 1.0 μB per formula unit, has a gap that is 0.23 eV narrower."]}, "run_times": {"this_property": ["HSE06 single point with band energies (56 atoms, 12 k-points, bands at 6 k-points, spin-polarised): 68 s on 32 vCPUs (AMD EPYC)."]}}